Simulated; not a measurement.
{"formula": "Er3CuSnS7", "space_group": "P6_3", "property": "point defect", "of": {"defect": "interstitial H"}, "method": {"name": "r²SCAN supercell at one k-point, searched from several starting structures in PBEsol, corrected for its size, and set against HSE06's band edges", "program": "VASP 6.6.1, with our DFT code for the band edges and the permittivity, and pydefect 0.10.1 for the correction"}, "notes": ["Charges from +1 to −1 were calculated, in a supercell of 48 atoms whose images lie 9.6 Å apart. There, at one mean-value k-point, away from Γ, VASP relaxed twelve defect structures with PBEsol, and then, with r²SCAN, the best at each charge that the defect held. A relaxation stops, often at its first step in the second functional, once it is predicted to gain under 4 meV more in the first or 8 meV in the second, and that gain is counted. One that runs out of steps may have up to 50 meV left. The size correction (after Kumagai and Oba) uses a static permittivity of 14.8 to 16.1 by axis.", "H₂ is taken as no richer than at 1000 K and 1 bar, and all else is at 0 K. Steam and hydrogen's other gaseous compounds are counted only as solids at 0 K, so in a crystal that hydrogen reduces easily the true formation energy is higher.", "Only its likeliest places were calculated, so a lower one may have been missed. Only the nearest neighbours are listed, so longer bonds may be left out. HSE06 often makes so wide a gap too narrow, by a few tenths of an eV or, in the widest, by over 2 eV, so levels may lie further from one edge or both than is given, and one just inside the true gap may be missed. The edges' error also passes into the formation energies of charged states, and of those with a shallow or localised carrier.", "The remaining notes are on the crystal's structure and ground state.", "Er is calculated as trivalent, with its 4f electrons held in the core, so their moment and levels are left out. Its PAW file is pslibrary's, regenerated with an added f projector that was set by agreement with VASP.", "r²SCAN puts Cu's and Ag's filled d levels too high, so such a compound's gap is typically 0.6 to 1.1 eV too narrow, and can close.", "The ground state's values with spin–orbit coupling are our DFT code's without it, plus the changes that VASP finds in r²SCAN, since our DFT code can't add it with our PAW files that hold 4f electrons in the core."], "caution": "Some of these results are doubtful; see the notes after them.", "structure": {"cell": {"a": 9.634, "c": 6.234}, "sites": [["Er", "6c", 0.1553, 0.3604, 0], ["Cu", "2a", 0, 0, 0.1217], ["Sn", "2b", "1/3", "2/3", 0.4358], ["S", "2b", "1/3", "2/3", 0.8182], ["S", "6c", 0.0817, 0.5592, 0.2521], ["S", "6c", 0.1191, 0.2628, 0.5859]], "relaxed_in": "r²SCAN", "starting_structure": "a calculated one from the Materials Project"}, "values": {"host_band_gap_eV": 2.48, "stable_charges": [1, -1], "transition_levels": [{"charges": "+1/-1", "above_valence_band_eV": 1.84, "below_conduction_band_eV": 0.65}], "formation_energy_with_fermi_level_at_valence_band_top_eV": {"+1": 0.24, "-1": 3.92}, "formation_energy_with_fermi_level_in_mid_gap_eV": 1.49, "growth_for_these_energies": {"favours_the_defect": "most", "chemical_potentials_from_elements_at_0_K_eV": {"H": -0.71}, "in_equilibrium_with": ["H₂ gas at 1000 K and 1 bar"]}}, "ground_state": {"method": "r²SCAN", "program": "our DFT code", "energy_above_hull_meV_per_atom": 31, "magnetic_order_without_4f_moments": "none"}, "notes_on_the_results": {"notes": ["Aligned by the mean electrostatic potential, HSE06's valence-band top lies 0.52 eV below r²SCAN's, and its conduction-band bottom 0.17 eV above r²SCAN's, whose gap is 1.80 eV with the supercell's settings. These values leave out spin–orbit coupling, which narrows the ground state's gap by 0.02 eV. The 4f electrons of Er are held in the core, so any band edge, level or trapping that they would bring is left out. Unless it is said below, a deep level stays put while those edges move, so its depth changes by that edge's shift.", "The level (+1/−1) takes more than one electron at once (negative U), and there the charge 0 lies 0.13 eV higher with its electron self-trapped (and its self-interaction taken out).", "At a charge of +1, it has 1 S at 1.37 Å. At a charge of −1, it has 1 S at 1.41 Å.", "The following capture's numbers are only for information, and aren't settled, since one of its two states is never stable. At a charge of 0 the defect can capture a hole from the valence-band top, which frees 1.97 eV. The atoms then move, by 2.7 amu^½ Å in mass-weighted distance, and give 0.52 eV to phonons, so the emission peaks at 1.45 eV. Of that relaxation, 0.10 eV is the correction for the cell's size, mostly for the ions' polarisation beyond it. The motion and its forces are only those within the cell. By the forces that set off that motion, the phonons' mean energy is 32 meV, and so the Huang–Rhys factor is 16. That makes the band 0.31 eV wide at half its height in the cold, and 0.41 eV at 300 K. The two states' parabolas cross 1.0 eV up, which is the classical barrier to capture without light. Any error in HSE06's gap passes into these energies. This capture is at the level (+1/0), 1.97 eV above the valence-band top and 0.52 eV below the conduction-band bottom. That isn't among the levels above, since the state at a charge of 0 misses being stable by 0.13 eV where it comes nearest. In that state the electron traps itself. 29% of its orbital is on one Sn, with 41% in all on four S nearby. The Sn's 4 bonds to S, of 2.38 to 2.42 Å, lengthen by between 0.08 and 0.17 Å.", "H is bonded at −1 as it is at +1, so it isn't a hydride there, and the two electrons are on the host.", "With the Fermi level at the valence-band top, the formation energy is 2.21 eV at a charge of 0. By these runs that charge is never stable."], "on_the_method": {"known_error": "This sort of defect wasn't checked systematically, but donors' levels deeper than 0.1 eV were 0.4 eV from measured ones on average, and anion vacancies' 0.6 eV; formation energies were 0.5 eV off for Schottky and Frenkel pairs, nearly all in halides, and a like calculation of neutral oxygen vacancies was 0.8 eV off."}}, "run_times": {"this_property": ["Our DFT code, r²SCAN single point (24 atoms, 36 k-points): 29 s on 4 vCPUs (Intel Xeon).", "Our DFT code, HSE06 single point with band energies (24 atoms, 36 k-points, bands at 2 k-points): 4.6 min on 16 vCPUs (AMD EPYC).", "Our DFT code, r²SCAN single point with band energies (24 atoms, 45 k-points, bands at 4 k-points): 57 s on 4 vCPUs (Intel Xeon).", "Our DFT code, r²SCAN DFPT Γ-point phonons, permittivity and Born charges with their ground state (24 atoms, 45 k-points, 288-point k-mesh for the field's response in a reduced basis): 19 min on 16 vCPUs (AMD EPYC).", "pydefect, finite-size charge corrections, 15 runs: 2 to 3 s each on 4 vCPUs (AMD EPYC), summing to 36 s.", "Its runs, timed or not, include those on the perfect crystal, and any on an element, but not those behind its hull of competing phases."]}}